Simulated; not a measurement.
{"formula": "La8As3PS4", "space_group": "R-3m", "property": "relaxed structure and formation energy", "method": {"name": "r²SCAN+rVV10", "program": "dft"}, "notes": ["A learned potential took the relaxation's first steps, and DFT finished it. No distortion of lower symmetry was looked for, except any that an order of spins or orbitals brings, so the crystal may be unstable against one.", "The hull is built from a list of measured and predicted phases of these elements, in the same method. Most of those were relaxed by a learned potential and then loosely by DFT, which in a few left the potential's cell as it was.", "The states at the Fermi level are averaged over about 0.1 eV.", "A label such as La1 counts that element's sites, in the structure's order.", "Our list of phases has no other structure of this formula, so none was compared."], "values": {"formation_energy_eV_per_atom": -2.18, "energy_above_hull_meV_per_atom": 4, "cohesive_energy_eV_per_atom": 5.86, "band_gap_eV": 0.0, "states_at_fermi_level_per_eV_per_atom": 0.38, "unenhanced_sommerfeld_coefficient_mJ_per_K2_per_mol_of_atoms": 0.9, "density_g_per_cm3": 5.72, "volume_Å3_per_atom": 27.12, "magnetic_order": "none", "dimensions_of_bonding": 3, "is_polar": false, "nearest_neighbours_Å": {"La–P": 2.98, "La–S": 3.0, "La–As": 3.01}, "neighbours": {"La1": "3 S at 3.00 Å and 3 As at 3.01 Å [LaS₃As₃ octahedron]", "La2": "1 P at 2.98 Å, 3 S (2 at 3.00 and 1 at 3.03 Å) and 2 As at 3.01 Å [LaPS₃As₂ octahedron]", "As": "6 La at 3.01 Å", "P": "6 La at 2.98 Å", "S1": "6 La at 3.03 Å", "S2": "6 La at 3.00 Å"}, "lowest_mixture_of_other_formulas": [{"formula": "La3As2S", "space_group": "Immm", "share_of_atoms": 0.5, "formation_energy_eV_per_atom": -2.078, "structure_is_from": "Alexandria"}, {"formula": "La3PS2", "space_group": "Immm", "share_of_atoms": 0.375, "formation_energy_eV_per_atom": -2.296, "structure_is_from": "Alexandria"}, {"formula": "La3AsS2", "space_group": "Immm", "share_of_atoms": 0.125, "formation_energy_eV_per_atom": -2.275, "structure_is_from": "Alexandria"}], "energy_above_that_mixture_meV_per_atom": 4}, "structure": {"cell": {"a": 8.518, "c": 20.717}, "sites": [["La", "6c", 0, 0, 0.2507], ["La", "18h", 0.1649, 0.8351, 0.5832], ["As", "9d", 0.5, 0, 0.5], ["P", "3b", 0, 0, 0.5], ["S", "3a", 0, 0, 0], ["S", "9e", 0.5, 0, 0]], "relaxed_in": "r²SCAN+rVV10", "before_relaxation": {"source": "a calculated one from the Alexandria database", "space_group": "R-3m", "cell": {"a": 8.543, "c": 20.755}, "sites": [["La", "6c", 0, 0, 0.2511], ["La", "18h", 0.1645, 0.8355, 0.5833], ["As", "9d", 0.5, 0, 0.5], ["P", "3b", 0, 0, 0.5], ["S", "3a", 0, 0, 0], ["S", "9e", 0.5, 0, 0]]}}, "notes_on_the_results": {"notes": ["Through its 3 As and 3 S, La1 shares edges with 12 La, and corners with 6 La (La–S/As–La 180°). Through its 2 As, 1 P and 3 S, La2 shares edges with 12 La, and corners with 6 La (La–P/S/As–La 180°).", "The formation energy is relative to double hcp La, grey As, black P (measured enthalpies usually start from red P or else from white P, which lies higher) and orthorhombic S₈.", "No lower state came from starting with parallel spins. The first, coarse run had moments, which died in the relaxation."], "on_the_method": {"known_error": "On compounds with a large volume per atom in our tests, it missed measured formation enthalpies by 0.06 eV per atom and volumes by 1.7% on average. Its competing phases and elements may have used any of our builds. Put on one zero, their energies agreed within 0.13 meV per atom in nine of ten, but about one magnetic run in fifty ended in another state."}}, "run_times": {"relaxation_and_ground_state": ["The learned potential PET-MAD, first guess at the structure, which DFT may not use (16 atoms): 13 s on 4 vCPUs (AMD EPYC).", "r²SCAN+rVV10 single point, 2 runs (16 atoms): 12 s (80 k-points, light settings) and 29 s (3×3×3 k-mesh, spin-polarised) on 4 vCPUs (AMD EPYC).", "r²SCAN+rVV10 single point, 3 runs (16 atoms): from 10 s (80 k-points, spin-polarised, light settings) to 22 s (8×8×8 k-mesh) on 16 vCPUs (AMD EPYC), summing to 42 s.", "r²SCAN+rVV10 relaxation (16 atoms, 108 k-points, spin-polarised, 4 steps): 18 s on 16 vCPUs (AMD EPYC).", "r²SCAN+rVV10 single point with band energies (16 atoms, 5×5×5 k-mesh, bands at 65 k-points): 21 s on 16 vCPUs (AMD EPYC).", "Together these used 25 vCPU-minutes."]}}